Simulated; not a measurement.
{"property": "formation energy and charge levels of a defect in a 2D semiconductor or insulator", "host": "monolayer MoS₂ (2H)", "formula": "MoS2", "defect": "Lu on a site of Mo", "symbol": "Lu_Mo", "series": ["Atoms on a site of Mo, in monolayer MoS₂, with what is put in changing", "Monolayers with Lu on the site of a cation, with the host changing"], "method": "Plane-wave PAW DFT in our DFT code, on a free-standing monolayer that repeats only in its plane, with no symmetry and no vibrations. r²SCAN+rVV10 made 62 rough relaxations in a cell of 48 sites at one k-point, from different sites, remade bonds, random moves and net spins, and from the lowest neutral shapes among 120 relaxations in the learned potential PET-MAD and in another. r²SCAN+rVV10 relaxed the lowest few at each charge in the main cell of 108 sites at Γ, and HSE06, which has no dispersion here, relaxed the lowest few of those, and each charge's shape at the next. r²SCAN+rVV10 also tried HSE06's lowest. rev-vdW-DF2 relaxed only r²SCAN+rVV10's lowest, or failing that HSE06's. Each of these three functionals has its own lattice, which is held. Forces were brought under 0.025 eV/Å. The charges from −2 to +2 were tried. The screened hybrid is a single point on HSE06's structure. It is r²SCAN with a share of exact exchange that follows the sheet's calculated screening, from 6% at short range to 100% at long range. Spin–orbit coupling is only in the values that name it, which are single points with any moment along the normal. Each listed charge's lowest state in the main cell was tested by our DFT code's search for lower electronic states. A charged cell is corrected to a lone defect by our own form of the dielectric-slab correction (after Komsa and others, Phys. Rev. X 4, 031044), with r²SCAN+rVV10's static polarisabilities and the far atoms' potentials.", "lab_check_and_known_error": "This kind missed its lab check for levels, sites and ionisation energies, and passed it for the type of doping. The levels were measured by tunnelling in Mo and W dichalcogenides on substrates, while these sheets are free, and are themselves uncertain by 0.1 to 0.35 eV. With spin–orbit shifts added, HSE06's one-electron levels missed 21 measured depths by 0.30 eV on average (14% of the gap, against a mark of 10%), mostly by being shallower, and ordered 87% of clearly different pairs rightly. Its charge transition levels missed 12 by 0.29 eV (15%), the screened hybrid's by 0.27 (14%), and both ordered only 55% rightly. HSE06 had the measured type of doping in 24 of 26 cases, and the site, shape or spin in 10 of 14, some of them measured on thicker crystals, and two hosts' ionisation energies missed by 3% on average. Before doubtful measurements were set aside those were 25 of 29, 10 of 15 and, for three hosts, 6%. No formation energy was checked against a measurement. In r²SCAN+rVV10, and mostly in Mo and W dichalcogenides, a cell about twice as large moved formation energies and levels by 0.02 eV on average (under 1% of the mean energy or gap), though a shallow carrier's can move by 0.2. In that functional VASP repeated 49 formation energies to 0.02 eV on average (0.7% of their mean size), and 99 levels to under 0.01 eV (0.3% of the gap). In 59 cases from across this kind, a search with three times the starts found an HSE06 state that was over 0.1 eV lower (4% of a typical gap) at 10 of 195 charges, by up to 0.85 eV, though at none in a Mo or W dichalcogenide.", "definitions": "A defect counts as named while its guests stay near their sites and no other atom leaves its own by most of a bond. Other defects of the same atoms, such as swaps, weren't searched in full. Charge transition levels are thermodynamic, between the lowest shapes and spins found at each charge, and include the weakly screened energy of charging a sheet in vacuum. Of the band gaps, only the screened hybrid's and G₀W₀'s have that energy too, so a level just beyond another method's edge (a negative depth) can be inside a free sheet's gap. The screened hybrid's depths can be a few tenths of an eV too large, as its gap is mostly wider than G₀W₀'s and lacks spin–orbit coupling. A substrate or a dielectric would narrow the gap, and make donors and acceptors shallower. A carrier spreads over the cell if its mean weight on the outer half of the atoms is over 60% of that on all. A charge that is only such a carrier isn't counted, and a method that doesn't hold a charge has no value for its levels. A defect that is positive at mid-gap acts as a donor, and one that is negative as an acceptor, while a neutral one may still be a deep trap. There two charges are given where a level lies within 0.1 eV, and a neutral defect's spread carrier counts as given up. The screening length is 2π times the in-plane polarisability. One-electron levels are Kohn–Sham eigenvalues above that method's valence band, aligned by the far atoms with no charge correction. They're among the ten bands on either side of the last filled one, less those that spread over the cell. Without spin or spin–orbit coupling each holds two electrons. HSE06's solid reservoirs have r²SCAN+rVV10's cells, which are scaled to its own minimum unless they hold layers, chains or molecules. In a limit that is rich in one of the host's elements, the monolayer sets the other's, and no further compound is considered. A method in which the monolayer is unstable against its elements has no such limits. Heights count from the bent sheet, and nearest atoms are in Å from the defect's middle, with z along the normal. Moments are Hirshfeld's. A small v is a vacancy.", "notes": ["Lu_Mo(+1) is counted, in r²SCAN+rVV10 and the runs that start from it, with a net spin of 2 μB (but nearer 0 with spin–orbit coupling, where it's free).", "Lu_Mo(+1) has another spin within 0.05 eV in HSE06, so its spin is undecided.", "Lu_Mo(+1) has opposed moments in HSE06, which favours them, so it may be a broken-symmetry stand-in for the true spin state. Its largest moment is 0.3 μB there, and 0.2 in r²SCAN+rVV10.", "Lu_Mo(0) has opposed moments in HSE06, which favours them, so it may be a broken-symmetry stand-in for the true spin state. Its largest moment is 0.4 μB there, and 0.3 in r²SCAN+rVV10.", "Lu_Mo(-1) has opposed moments in HSE06, which favours them, so it may be a broken-symmetry stand-in for the true spin state. Its largest moment is 0.3 μB there, and 0.0 in r²SCAN+rVV10, where a search found a state only 2 meV lower, probably with moments.", "In r²SCAN+rVV10 the level to the charge +2 lies well inside the valence band, and isn't listed.", "The charge -3 wasn't tried, and may be stable too."], "host_values": {"lattice_constants_Å": {"HSE06": [3.15], "r²SCAN+rVV10": [3.172], "rev-vdW-DF2": [3.17]}, "bonds_in_HSE06_Å": {"Mo–S": [2.39]}, "band_gap_eV": {"HSE06": 2.22, "screened hybrid": 2.75, "r²SCAN+rVV10": 1.77, "rev-vdW-DF2": 1.73, "r²SCAN+rVV10 with spin–orbit coupling": 1.73, "G₀W₀ from r²SCAN, on HSE06's structure": 2.49}, "valence_band_from_the_vacuum_eV": {"HSE06": -6.38, "screened hybrid": -6.66, "r²SCAN+rVV10": -6.16, "rev-vdW-DF2": -6.16, "r²SCAN+rVV10 with spin–orbit coupling": -6.12}, "static_screening_length_in_r²SCAN+rVV10_Å": 42.2, "formation_energy_eV_per_formula_unit": {"HSE06": -2.92, "r²SCAN+rVV10": -2.78, "rev-vdW-DF2": -2.68}}, "formation_energy_when_neutral_eV": {"from hcp Lu and bcc Mo": {"HSE06": 1.24, "r²SCAN+rVV10": 0.66, "rev-vdW-DF2": 0.97}, "on the two limits": "They are lower bounds, since a guest's own compounds with the host's elements may form first, which can raise them by several eV.", "Mo-rich, with Lu from hcp Lu": {"HSE06": 1.24, "r²SCAN+rVV10": 0.66, "rev-vdW-DF2": 0.97}, "S-rich, with Lu from hcp Lu": {"HSE06": -1.68, "r²SCAN+rVV10": -2.11, "rev-vdW-DF2": -1.7}}, "charge_with_the_Fermi_level_at_mid_gap": {"HSE06": "0 or -1", "screened hybrid": "0 or -1", "r²SCAN+rVV10": "-1", "rev-vdW-DF2": "-1"}, "charges_stable_within_the_gap": {"HSE06": [0, -1, -2], "screened hybrid": [1, 0, -1, -2]}, "charge_transition_levels": [{"transition": "(+1/0)", "caution": "Some of these results are doubtful; see the notes after them.", "from_the_vacuum_eV": {"HSE06": -6.4, "screened hybrid": -6.4, "r²SCAN+rVV10": -6.33, "rev-vdW-DF2": -6.31, "r²SCAN+rVV10 with spin–orbit coupling": -6.32}, "above_the_valence_band_eV": {"HSE06": -0.03, "screened hybrid": 0.26, "r²SCAN+rVV10": -0.17, "rev-vdW-DF2": -0.15, "r²SCAN+rVV10 with spin–orbit coupling": -0.19}, "below_the_conduction_band_eV": {"HSE06": 2.25, "screened hybrid": 2.49, "r²SCAN+rVV10": 1.94, "rev-vdW-DF2": 1.88, "r²SCAN+rVV10 with spin–orbit coupling": 1.92}, "notes_on_the_results": {"caution": ["At the charge +1, r²SCAN+rVV10 has another shape or spin than HSE06, and rev-vdW-DF2 starts from that."]}}, {"transition": "(0/-1)", "from_the_vacuum_eV": {"HSE06": -5.35, "screened hybrid": -5.37, "r²SCAN+rVV10": -5.4, "rev-vdW-DF2": -5.49, "r²SCAN+rVV10 with spin–orbit coupling": -5.39}, "above_the_valence_band_eV": {"HSE06": 1.02, "screened hybrid": 1.29, "r²SCAN+rVV10": 0.76, "rev-vdW-DF2": 0.67, "r²SCAN+rVV10 with spin–orbit coupling": 0.73}, "below_the_conduction_band_eV": {"HSE06": 1.2, "screened hybrid": 1.46, "r²SCAN+rVV10": 1.01, "rev-vdW-DF2": 1.06, "r²SCAN+rVV10 with spin–orbit coupling": 1.0}}, {"transition": "(-1/-2)", "from_the_vacuum_eV": {"HSE06": -4.33, "screened hybrid": -4.34, "r²SCAN+rVV10": -4.32, "rev-vdW-DF2": -4.34, "r²SCAN+rVV10 with spin–orbit coupling": -4.32}, "above_the_valence_band_eV": {"HSE06": 2.05, "screened hybrid": 2.32, "r²SCAN+rVV10": 1.84, "rev-vdW-DF2": 1.82, "r²SCAN+rVV10 with spin–orbit coupling": 1.8}, "below_the_conduction_band_eV": {"HSE06": 0.17, "screened hybrid": 0.44, "r²SCAN+rVV10": -0.07, "rev-vdW-DF2": -0.09, "r²SCAN+rVV10 with spin–orbit coupling": -0.07}}], "agreement_of_the_methods": "HSE06, r²SCAN+rVV10 and rev-vdW-DF2 agree on the sign of the formation energy from the elements, and span 0.58 eV, or 47% of the largest. HSE06, screened hybrid, r²SCAN+rVV10 and rev-vdW-DF2 agree on its charge at mid-gap, though a level lies close to there. From the vacuum, the 4 functionals' (+1/0) levels span 0.09 eV, or 4% of HSE06's gap. From the vacuum, the 4 functionals' (0/-1) levels span 0.14 eV, or 6% of HSE06's gap. From the vacuum, the 4 functionals' (-1/-2) levels span 0.02 eV, or 1% of HSE06's gap.", "states": [{"charge": 1, "method": "HSE06", "net_spin_μB": 0, "structure": "One Lu lies on a site of Mo, with 6 S at 2.56 (×2) and 2.59 (×4) Å and 6 Mo at 3.25 (×2), 3.27 (×2) and 3.31 (×2) Å.", "largest_moments_μB": ["Mo 0.35", "Mo -0.35", "Mo -0.28", "Mo 0.28"], "Bader_charges_e": ["Lu +1.79"], "one_electron_levels_in_the_gap_eV": {"HSE06": ["0.58: up, empty, 62% on Mo, 32% on S, 5% on Lu", "1.00: up, empty, 57% on Mo, 36% on S, 7% on Lu", "2.06: up, empty, 74% on Mo, 25% on S", "0.58: down, empty, 63% on Mo, 32% on S, 5% on Lu", "1.00: down, empty, 57% on Mo, 36% on S, 7% on Lu", "2.06: down, empty, 74% on Mo, 25% on S"], "r²SCAN+rVV10 with spin–orbit coupling": ["0.21 (×2): empty", "0.53 (×2): empty", "1.61 (×2): empty"]}, "charge_correction_eV": 0.72, "nearest_atoms": ["Lu 0.00 0.00 0.00", "S 1.74 -1.01 1.59", "S 1.74 -1.01 -1.59", "S -0.02 2.05 1.57", "S -0.03 2.05 -1.57", "S -1.79 -1.00 1.57", "S -1.79 -1.00 -1.57", "Mo 1.65 -2.79 0.00", "Mo 3.25 -0.03 0.00", "Mo 1.59 2.86 0.00", "Mo -1.69 -2.81 0.00", "Mo -1.59 2.90 0.00", "Mo -3.31 -0.08 0.00"], "next_states_found": [{"higher_by_eV": {"HSE06": 0.01}, "net_spin_μB": 2, "structure": "One Lu lies on a site of Mo, with 6 S at 2.58 Å and 6 Mo at 3.27 (×4) and 3.29 (×2) Å."}]}, {"charge": 0, "method": "HSE06", "net_spin_μB": 1, "structure": "One Lu lies on a site of Mo, with 6 S at 2.58 Å and 6 Mo at 3.27 Å.", "largest_moments_μB": ["Mo 0.37", "Mo 0.37", "Mo 0.33", "Mo 0.33", "Mo -0.32", "Mo -0.32", "Lu 0.07"], "Bader_charges_e": ["Lu +1.77"], "one_electron_levels_in_the_gap_eV": {"HSE06": ["0.14: up, filled, 64% on Mo, 32% on S", "1.06: up, empty, 58% on Mo, 35% on S, 7% on Lu", "2.03: up, empty, 73% on Mo, 26% on S", "0.10: down, filled, 67% on Mo, 30% on S", "0.91: down, empty, 64% on Mo, 30% on S, 6% on Lu", "1.26: down, empty, 56% on Mo, 37% on S, 7% on Lu"], "r²SCAN+rVV10 with spin–orbit coupling": ["0.01: filled", "0.07: filled", "0.13: filled", "0.43: empty", "0.58: empty", "0.73: empty", "1.61: empty"]}, "nearest_atoms": ["Lu 0.00 0.00 0.00", "S -0.01 2.03 1.58", "S -1.76 -1.01 1.58", "S -0.01 2.03 -1.58", "S -1.76 -1.01 -1.58", "S 1.75 -1.01 1.59", "S 1.75 -1.01 -1.59", "Mo -1.60 2.85 0.00", "Mo -3.27 -0.03 0.00", "Mo -1.69 -2.79 0.00", "Mo 1.57 2.86 0.00", "Mo 1.67 -2.80 0.00", "Mo 3.26 -0.05 0.00"], "next_states_found": [{"higher_by_eV": {"HSE06": 0.07}, "net_spin_μB": 3, "structure": "One Lu lies on a site of Mo, with 6 S at 2.57 Å and 6 Mo at 3.27 Å."}]}, {"charge": -1, "method": "HSE06", "net_spin_μB": 0, "structure": "One Lu lies on a site of Mo, with 6 S at 2.57 Å and 6 Mo at 3.25 (×4) and 3.27 (×2) Å.", "largest_moments_μB": ["Mo -0.35", "Mo 0.35", "Mo -0.21", "Mo 0.21", "Mo 0.14", "Mo -0.14"], "Bader_charges_e": ["Lu +1.76"], "one_electron_levels_in_the_gap_eV": {"HSE06": ["0.25: up, filled, 63% on Mo, 32% on S", "0.41: up, filled, 64% on Mo, 31% on S, 6% on Lu", "1.22: up, empty, 56% on Mo, 37% on S, 7% on Lu", "0.25: down, filled, 63% on Mo, 32% on S", "0.41: down, filled, 64% on Mo, 31% on S, 6% on Lu", "1.22: down, empty, 56% on Mo, 37% on S, 7% on Lu"], "r²SCAN+rVV10 with spin–orbit coupling": ["0.24 (×2): filled", "0.34 (×2): filled", "0.70 (×2): empty"]}, "charge_correction_eV": 0.77, "nearest_atoms": ["Lu 0.00 0.00 0.00", "S 1.76 -1.00 1.58", "S 1.76 -1.00 -1.58", "S -1.76 -1.00 1.58", "S -1.76 -1.00 -1.58", "S 0.00 2.04 -1.58", "S 0.00 2.04 1.58", "Mo 1.64 -2.79 0.00", "Mo -1.64 -2.79 0.00", "Mo 3.25 -0.05 0.00", "Mo -3.25 -0.05 0.00", "Mo -1.59 2.86 0.00", "Mo 1.59 2.86 0.00"], "next_states_found": [{"higher_by_eV": {"HSE06": 0.09}, "net_spin_μB": 2, "structure": "One Lu lies on a site of Mo, with 6 S at 2.56 (×4) and 2.58 (×2) Å and 6 Mo at 3.23 (×2), 3.25 (×2) and 3.28 (×2) Å."}]}, {"charge": -2, "method": "HSE06", "net_spin_μB": 1, "structure": "One Lu lies on a site of Mo, with 6 S at 2.57 Å and 6 Mo at 3.24 Å.", "largest_moments_μB": ["Mo 0.14", "Mo 0.14", "Mo 0.12", "Mo 0.12", "Mo 0.09", "Mo 0.09", "Lu 0.08"], "Bader_charges_e": ["Lu +1.74"], "one_electron_levels_in_the_gap_eV": {"HSE06": ["0.41 (×2): up, filled, 63% on Mo, 32% on S, 5% on Lu", "0.75: up, filled, 53% on Mo, 40% on S, 7% on Lu", "0.66 (×2): down, filled, 62% on Mo, 32% on S, 6% on Lu", "1.35: down, empty, 54% on Mo, 39% on S, 7% on Lu"], "r²SCAN+rVV10 with spin–orbit coupling": ["0.33: filled", "0.43: filled", "0.51: filled", "0.59: filled", "0.72: filled", "0.98: empty"]}, "charge_correction_eV": 3.09, "nearest_atoms": ["Lu 0.00 0.00 0.00", "S 1.74 -1.00 1.59", "S 1.74 -1.00 -1.59", "S -0.01 2.02 1.59", "S -0.01 2.02 -1.59", "S -1.75 -1.00 1.59", "S -1.75 -1.00 -1.59", "Mo 1.64 -2.79 0.00", "Mo 3.24 -0.03 0.00", "Mo 1.59 2.83 0.00", "Mo -1.66 -2.79 0.00", "Mo -1.59 2.83 0.00", "Mo -3.25 -0.04 0.00"]}], "run_times": ["r²SCAN+rVV10 single point in our DFT code (48 atoms): 16 s on 4 vCPUs (AMD EPYC).", "r²SCAN+rVV10 rough relaxations of the search, up to eight in turn, in our DFT code, 17 runs (48 atoms): 34 to 849 s each on 4 vCPUs (AMD EPYC 9755).", "relaxations with a learned potential, and not DFT (48 atoms): 3 s on one shared H100.", "relaxations with the learned potential PET-MAD, and not DFT (48 atoms): 81 s on 16 vCPUs (AMD EPYC).", "r²SCAN+rVV10 single point in our DFT code, 6 runs (108 atoms): 25 to 157 s each on 16 vCPUs (AMD EPYC, AMD EPYC 9755, Intel Xeon 6975P-C, Intel Xeon Platinum 8488C).", "r²SCAN+rVV10 relaxation in our DFT code, 8 runs (108 atoms): 68 to 243 s each on 16 vCPUs (AMD EPYC 9755, Intel Xeon 6975P-C).", "HSE06 single point in our DFT code (108 atoms): 13 s on one H200.", "HSE06 relaxation in our DFT code, 10 runs (108 atoms): 12 to 24 s each on one H100.", "HSE06 search for a lower electronic state in our DFT code, 4 runs (108 atoms): 32 to 36 s each on one H100.", "r²SCAN+rVV10 search for a lower electronic state in our DFT code, 5 runs (108 atoms): 288 to 1,267 s each on 16 vCPUs (AMD EPYC 9755, Intel Xeon 6975P-C).", "screened hybrid single point in our DFT code (108 atoms): 22 s on one H200.", "screened hybrid single point with a search for a lower electronic state in our DFT code, 4 runs (108 atoms): 78 to 91 s each on one H100.", "rev-vdW-DF2 single point in our DFT code (108 atoms): 21 s on 16 vCPUs (AMD EPYC).", "rev-vdW-DF2 relaxation with a search for a lower electronic state in our DFT code, 4 runs (108 atoms): 80 to 249 s each on 16 vCPUs (AMD EPYC 9755).", "r²SCAN+rVV10 spin–orbit single point in our DFT code (108 atoms): 10 s on one H200.", "r²SCAN+rVV10 spin–orbit single point with a search for a lower electronic state in our DFT code, 4 runs (108 atoms): 19 to 138 s each on one H100."]}